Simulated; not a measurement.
{"formula": "BiRh3O6", "space_group": "Cmmm", "property": "lattice thermal conductivity", "of": {"temperature_K": 300}, "method": {"name": "the phonons' Boltzmann equation with three-phonon, four-phonon and isotope scattering but none by electrons, and wave-like tunnelling between branches, on forces from r²SCAN", "program": "The DFT code, phono3py 4.13 and FourPhonon 1.3, with our own scripts for the force constants", "known_error": "In our test on six metals, against the lattice's part in published calculations that have the electrons' scattering, three came within 15% and three were about 2 to 4 times too high, and four carbides and nitrides that we checked for their high values were 4 to 9 times too high."}, "notes": ["The conductivity is a mean over directions, for the perfect lattice as it is at 0 K, whether or not that survives to this temperature.", "The force constants were fitted to the forces in 128 randomly displaced supercells, without the long-range forces of Born charges, which need a gap.", "In r²SCAN the crystal has no gap, or one of under 0.1 eV. Heat that electrons carry, which is most of a good metal's, is left out, and so is their scattering of phonons. In our test, InAs, InSb and black phosphorus, whose calculated gaps are under 0.1 eV, came within 13% of their measured conductivities. Cu, TiC and θ-TaN came within 15% of the lattice's part in published calculations that have that scattering, but W was 4 times as high. Al was about 2 to 3.5 times as high as published even without it. TiN, HfN, TaC and NbC, which were checked for their high values, were 4 to 9 times as high as published lattice parts.", "The strongest bonds set the cubic forces' share, which says little of a loosely held atom.", "The carriers' medians are weighted by the heat that each mode carries, and that of the free path needn't be the product of the other two. These medians follow whichever modes still carry the heat, so more scattering can raise them.", "Branches are counted from the lowest at each wavevector.", "The phonons' mesh has 910 wavevectors, and a listed mode's share of the heat is that of all its equivalent wavevectors together. The modes nearest Γ also stand for the longer waves that the mesh misses, so their shares, and those of the lowest frequencies, depend on the mesh.", "Tunnelling between branches is in the conductivity, and is left out of the shares of the heat and of the medians.", "The grains' walls are taken to scatter every phonon. The values by axis within one grain include tunnelling.", "The crystal is taken as perfectly ordered, and any mixing of its elements on one kind of site, as in a solid solution, would usually lower the conductivity, and greatly if their masses differ widely.", "An element's sites are numbered in the order in which the structure lists them.", "The heat capacity and the diffusivity too are the vibrations' alone.", "The supercells' electrons are smeared by 0.2 eV, which weakens any anomaly that comes from the Fermi surface.", "Wavevectors q are in the reciprocal axes of the conventional cell.", "The vibrations are calculated without spin–orbit coupling, which can shift them with such heavy atoms."], "caution": "Some of these results are doubtful; see the notes after them.", "values": {"conductivity_W_per_m_K": 19, "conductivity_by_axis_W_per_m_K": {"a": 19, "b": 18, "c": 20}, "isotopically_pure_conductivity_W_per_m_K": 19, "conductivity_in_100_nm_grains_W_per_m_K": 9.1, "conductivity_by_axis_within_one_100_nm_grain_W_per_m_K": {"a": 8.2, "b": 8.2, "c": 11}, "frequency_below_which_heat_is_carried_in_100_nm_grains_cm-1": {"50%": 130, "90%": 269}, "percent_of_heat_by_the_lowest_three_branches_in_100_nm_grains": 45, "lattice_thermal_diffusivity_mm2_per_s": 7.1, "isochoric_heat_capacity_MJ_per_m3_K": 2.66, "heat_carriers": {"median_free_path_nm": 140, "median_speed_km_per_s": 2.7, "median_lifetime_ps": 41, "percent_of_heat_capacity_that_carries_half_the_heat": 0.69}, "frequency_below_which_heat_is_carried_cm-1": {"50%": 57, "90%": 221}, "percent_of_heat_by_frequency_cm-1": {"0 to 50": 45, "50 to 100": 24, "100 to 150": 8, "150 to 200": 9, "200 to 250": 7, "250 to 300": 3, "over 300": 4}, "percent_of_heat_by_branch": {"1": 32, "2": 22, "3": 17, "4": 2, "5": 4, "6": 4, "7 to 30": 19}, "modes_that_carry_the_most_heat": [{"branch": 1, "at": "q = (1/7, 0, 0)", "equivalent_wavevectors": 2, "frequency_cm-1": 19, "speed_km_per_s": 2.8, "lifetime_ps": 1000, "percent_of_heat": 5.4}, {"branch": 2, "at": "q = (0, 0, 1/13)", "equivalent_wavevectors": 2, "frequency_cm-1": 22, "speed_km_per_s": 2.6, "lifetime_ps": 580, "percent_of_heat": 3.6}, {"branch": 1, "at": "q = (1/7, 1/5, 0)", "equivalent_wavevectors": 4, "frequency_cm-1": 25, "speed_km_per_s": 2.7, "lifetime_ps": 380, "percent_of_heat": 3.5}, {"branch": 3, "at": "q = (0, 1/5, 0)", "equivalent_wavevectors": 2, "frequency_cm-1": 42, "speed_km_per_s": 6.2, "lifetime_ps": 110, "percent_of_heat": 2.9}, {"branch": 1, "at": "q = (1/7, 1/5, 1/13)", "equivalent_wavevectors": 8, "frequency_cm-1": 37, "speed_km_per_s": 3.0, "lifetime_ps": 130, "percent_of_heat": 2.7}, {"branch": 2, "at": "q = (1/7, 1/5, 0)", "equivalent_wavevectors": 4, "frequency_cm-1": 32, "speed_km_per_s": 3.3, "lifetime_ps": 160, "percent_of_heat": 2.1}, {"branch": 1, "at": "q = (0, 1/5, 0)", "equivalent_wavevectors": 2, "frequency_cm-1": 17, "speed_km_per_s": 2.6, "lifetime_ps": 430, "percent_of_heat": 2.0}, {"branch": 3, "at": "q = (0, 0, 1/13)", "equivalent_wavevectors": 2, "frequency_cm-1": 43, "speed_km_per_s": 5.2, "lifetime_ps": 79, "percent_of_heat": 1.9}], "heat_capacity_weighted_anharmonic_linewidth_percent_of_frequency": 1.1, "cubic_forces_at_classical_thermal_displacements_percent_of_harmonic": 12, "four_phonon_percent_of_heat_carrying_phonons_scattering": 10, "tunnelling_percent_of_conductivity": 1}, "structure": {"cell": {"a": 7.198, "b": 10.195, "c": 3.208}, "sites": [["Bi", "2a", 0, 0, 0], ["Rh", "2b", 0.5, 0, 0], ["Rh", "4f", 0.25, 0.25, 0.5], ["O", "4j", 0, 0.1657, 0.5], ["O", "8p", 0.2025, 0.3699, 0]], "relaxed_in": "r²SCAN", "starting_structure": "a guess, made by putting other elements into another crystal's structure, and relaxing or resizing it with learned potentials"}, "ground_state": {"method": "r²SCAN", "program": "dft", "energy_above_hull_meV_per_atom": 3, "magnetic_order": "none"}, "notes_on_the_results": {"notes": ["Its phonons live so long that scattering by electrons, which is left out, may well dominate. So the conductivity may be several times too high, and fall too fast with temperature.", "The conductivity would be 13% higher without four-phonon scattering, and 1% higher in the relaxation-time approximation.", "Our own correction for the longest sound waves, which phono3py's mesh samples poorly, gives 15% of the conductivity.", "By the fitted force constants, the lowest optical mode at Γ is 91 cm⁻¹, moving the atoms mostly along a, with 62% of its kinetic energy on Bi and 31% on Rh (28% on Rh2); and the lowest mode of the waves that double the cell, at q = (1, 0, 1/2), is 47 cm⁻¹, moving the atoms mostly along a, with 97% of its kinetic energy on Bi. A mode can be low because its atoms are heavy, so these shares needn't show which atom is held most loosely.", "A separate calculation of its harmonic spectrum, by frozen waves, found no imaginary mode at its own wavevectors."]}, "run_times": {"this_property": ["Drawing of randomly displaced supercells: 1 s on 4 vCPUs (AMD EPYC).", "r²SCAN single point, 132 runs: from 9 s (30 atoms, 48 k-points) to 55 s (50 atoms, 48 k-points) on 16 vCPUs, summing to 53 min.", "phono3py and FourPhonon, phonon Boltzmann transport with three-phonon scattering and randomly sampled four-phonon processes, after a fit of force constants to given forces (10 atoms, 910 three-phonon q-points): 3.2 min on 16 vCPUs (Intel Xeon).", "Together these used 15 vCPU-hours."]}}